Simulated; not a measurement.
{"formula": "Ba3Si4P6", "space_group": "P2_1/m", "property": "point defect", "of": {"defect": "P vacancy", "site": ["P", "4f", 0.2936, 0.0023, 0.1822]}, "method": {"name": "r²SCAN supercell at one k-point, searched from several starting structures in PBEsol, corrected for its size, and set against HSE06's band edges", "program": "VASP 6.6.1, with our DFT code for the band edges and the permittivity, and pydefect 0.10.1 for the correction", "known_error": "This sort of defect wasn't checked systematically, but donors' levels deeper than 0.1 eV were 0.4 eV from measured ones on average, and anion vacancies' 0.6 eV; formation energies were 0.5 eV off for Schottky and Frenkel pairs, nearly all in halides, and a like calculation of neutral oxygen vacancies was 0.8 eV off."}, "caution": "Some of these results are doubtful; see the notes after them.", "structure": {"cell": {"a": 7.548, "b": 7.334, "c": 11.597, "beta": 99.36}, "sites": [["Ba", "2e", 0.0016, 0.25, 0.0062], ["Ba", "2e", 0.4124, 0.25, 0.6481], ["Ba", "2e", 0.9083, 0.25, 0.6371], ["Si", "2e", 0.3228, 0.25, 0.2974], ["Si", "2e", 0.8261, 0.25, 0.2974], ["Si", "4f", 0.4773, 0.5785, 0.9097], ["P", "2e", 0.1036, 0.25, 0.413], ["P", "2e", 0.6031, 0.25, 0.4133], ["P", "4f", 0.2024, 0.5022, 0.8178], ["P", "4f", 0.2936, 0.0023, 0.1822]], "relaxed_in": "r²SCAN", "starting_structure": "a measured one from the Crystallography Open Database"}, "values": {"host_band_gap_eV": 1.08, "stable_charges": [1, 0], "transition_levels": [{"charges": "+1/0", "above_valence_band_eV": 1.07, "below_conduction_band_eV": 0.01, "kind": "shallow donor"}], "formation_energy_with_fermi_level_at_valence_band_top_eV": {"+3": 0.67, "+2": 0.74, "+1": 0.63, "0": 1.71}, "formation_energy_with_fermi_level_in_mid_gap_eV": 1.17, "growth_for_these_energies": {"favours_the_defect": "most", "chemical_potentials_from_elements_at_0_K_eV": {"P": -0.76}, "in_equilibrium_with": ["solid BaSi₂P₂ (structure by analogy)", "solid Ba₃Si₂P₄ (structure by analogy)"]}, "opposite_growth": {"chemical_potentials_from_elements_at_0_K_eV": {"P": -0.37}, "in_equilibrium_with": ["solid BaSiP₂ from Alexandria", "solid BaSi₇P₁₀ from OQMD"], "adds_to_formation_energy_eV": 0.38}}, "ground_state": {"method": "r²SCAN", "program": "our DFT code", "energy_above_hull_meV_per_atom": 0, "magnetic_order": "none"}, "notes_on_the_results": {"notes": ["Charges from +3 to −1 were calculated, in a supercell of 52 atoms whose images lie 10.5 Å apart. There, at one mean-value k-point, away from Γ, VASP relaxed 16 defect structures with PBEsol, and then, with r²SCAN, the best at each charge that the defect held. A relaxation stops, often at its first step in the second functional, once it is predicted to gain under 4 meV more in the first or 8 meV in the second, and that gain is counted. One that runs out of steps may have up to 50 meV left. The size correction (after Kumagai and Oba) uses a static permittivity of 15 to 92 by axis. Of three sites it is on the one that is lowest at a charge of +1, by 0.05 and 0.48 eV in PBEsol. Its other charges were started only there, and on another site its levels may differ. Of the four sites that P has, only three were calculated.", "Aligned by the mean electrostatic potential, HSE06's valence-band top lies 0.29 eV below r²SCAN's, and its conduction-band bottom 0.14 eV above r²SCAN's, whose gap is 0.65 eV with the supercell's settings. Unless it is said below, a deep level stays put while those edges move, so its depth changes by that edge's shift.", "The level (+1/0) is shallow: no deeper state of its electron was found by a search that began in PBEsol, and a hydrogen-like model with a calculated band mass of 0.42 free-electron masses binds it by under 0.01 eV.", "At a charge of +1, its 2 nearest Si (at first 2.24 Å away) move about 0.2 Å inwards.", "At a charge of +3 it or the atoms near it can rearrange, but the best such structure that was found misses being stable by 0.03 eV where it comes nearest: its 2 nearest Si (at first 2.24 Å away) move about 0.5 Å outwards.", "No search was made for a distortion that traps its electron on the host's atoms, and one so light is taken to stay free.", "The remaining notes are on the crystal's structure and ground state.", "At its size, the gap in r²SCAN is typically 20 to 40% too narrow, by our tests, and can be under half the real one."]}, "run_times": {"this_property": ["Our DFT code, r²SCAN single point (26 atoms, 18 k-points): 10 s on 4 vCPUs (Intel Xeon 6975P-C).", "Our DFT code, HSE06 single point with band energies (26 atoms, 24 k-points, bands at 1 k-point): 2.7 min on 32 vCPUs (Intel Xeon).", "Our DFT code, r²SCAN single point with band energies (26 atoms, 32 k-points, bands at 4 k-points): 23 s on 4 vCPUs (Intel Xeon Platinum 8488C).", "Our DFT code, r²SCAN DFPT Γ-point phonons, permittivity and Born charges with their ground state (26 atoms, 60 k-points, further k-points of its own for the field's response): 5.7 min on 16 vCPUs (AMD EPYC).", "Our DFT code, r²SCAN DFPT Γ-point phonons with their ground state (26 atoms, 224 k-points): 13 s on one H100 GPU.", "pydefect, finite-size charge corrections, 17 runs: 2 to 4 s each on 4 vCPUs, summing to 50 s.", "Its runs, timed or not, include those on the perfect crystal, and any on an element, but not those behind its hull of competing phases."]}}